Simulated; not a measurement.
{"formula": "Cs2Rb4Zn2O5", "space_group": "C2/m", "property": "refractive index and optical absorption", "method": {"name": "r²SCAN by independent particles, moved to HSE06's gap, without excitons, local fields, phonons or spin–orbit coupling", "program": "dft", "known_error": "In our tests on 54 crystals with direct gaps over 1.2 eV, it missed the refractive index measured below the gap by 3% on average, while Abbe numbers were about a quarter too high, and absorption near the edge was often only half the measured."}, "notes": ["The onsets share the error of HSE06's gap. In our tests on 31 oxides and halides of Zn, Cd, Ga, In, Ge, Sn or Sb, HSE06's gap was nearly always narrower than the measured one, by 0.55 eV on average.", "The remaining notes are on the crystal's structure and ground state.", "The gap of an oxide of Zn, Cd, In or tetravalent Sn in r²SCAN is often half the real one."], "values": {"refractive_index_at_long_wavelengths": 1.78, "electronic_permittivity": 3.16, "refractive_index_at_589_nm": 1.83, "refractive_index_at_589_nm_by_polarisation": {"at 38° from c": 1.78, "along b": 1.85, "at 39° from a": 1.87}, "birefringence_at_long_wavelengths": 0.063, "birefringence_at_589_nm": 0.089, "abbe_number": 17, "onset_of_direct_absorption_at_1_per_μm_eV": 3.12, "onset_above_band_gap_eV": 0.13, "onset_of_direct_absorption_at_10_per_μm_eV": 4.66, "direct_absorption_at_589_nm_per_μm": 0, "efficiency_of_an_ideal_solar_cell_0.5_μm_thick_by_direct_absorption_percent": 3.1}, "structure": {"cell": {"a": 7.1, "b": 12.056, "c": 6.986, "beta": 91.29}, "sites": [["Cs", "4i", 0.3386, 0, 0.6986], ["Rb", "4g", 0, 0.232, 0], ["Rb", "4h", 0, 0.2206, 0.5], ["Zn", "4i", 0.2007, 0, 0.1897], ["O", "2a", 0, 0, 0], ["O", "8j", 0.2025, 0.3632, 0.7279]], "relaxed_in": "r²SCAN", "starting_structure": "a calculated one from the Open Quantum Materials Database"}, "ground_state": {"method": "r²SCAN", "program": "dft", "energy_above_hull_meV_per_atom": 0, "magnetic_order": "none"}, "notes_on_the_results": {"notes": ["Every transition is moved up by 0.93 eV, which makes the least direct gap 3.09 eV, as in HSE06. The band gap in HSE06 is 2.99 eV, and without phonons nothing is absorbed between the two.", "The transition across r²SCAN's least direct gap, at Γ, is weak: its Kane energy 2|p|²/m is 0.95 eV, as a mean over polarisations. No transition at that point up to 3.0 eV higher has a mean Kane energy of 1 eV.", "Some polarisation reaches 1 per μm at 3.09 eV, and at 3.81 eV all of them do, a spread of 0.73 eV. The first polarisation lies at 41° from a and the last at 40° from c, 89° apart.", "Up to 10 eV, the mean ε₂, smoothed by 0.1 eV, has peaks of 0.77 at 4.0 eV, 2.6 at 5.9 eV and 2.0 at 8.3 eV.", "Sunlight (AM1.5G) offers 1.9 mA/cm² above the band gap of 2.99 eV, of which a film 500 nm thick on a mirror, with no reflection at its front, absorbs 1.3 by direct transitions. With only the radiative loss of a perfect absorber with that gap, a film's efficiency would be 3.1%.", "The remaining notes are on the crystal's structure and ground state.", "The crystal's relaxation began in space group Cm with 13 atoms in the primitive cell, and ended within 0.03 Å of the higher symmetry of space group C2/m."]}, "run_times": {"this_property": ["HSE06 single point with band energies (13 atoms, 36 k-points, bands at 4 k-points): 39 s on 16 vCPUs (Intel Xeon).", "r²SCAN single point with independent-particle optics (13 atoms, 60 k-points, 30-point k-mesh for the optics, 110 bands, k·p interpolation between the k-points): 83 s on 4 vCPUs (Intel Xeon).", "r²SCAN single point with independent-particle optics (13 atoms, 60 k-points, 1 k-point for the optics, 23 empty bands): 51 s on 4 vCPUs (Intel Xeon).", "Together these used 19 vCPU-minutes."]}}